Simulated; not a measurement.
{"formula": "ZnBeSe2", "space_group": "Pmn2_1", "property": "Seebeck coefficient against doping and temperature", "of": {"carriers": "holes"}, "method": {"name": "Boltzmann equation at a constant relaxation time, on r²SCAN's bands with spin–orbit coupling", "program": "The DFT code and BoltzTraP2 26.3.1", "known_error": "In our only tests with gaps over 1 eV in r²SCAN, on three oxides and TiCoSb, whose gaps reach 2.2 eV, it fell short of all 14 measured coefficients, typically by a third."}, "notes": ["BoltzTraP2 interpolated the bands from 323 k-points that symmetry leaves distinct, and misses further points near the edges by about 1 meV.", "Each mass is that of one parabolic band with as many holes and the same conductivity or Seebeck coefficient.", "The values without an axis are for grains of all orientations side by side.", "While one sign of carrier conducts, the coefficient depends on how the relaxation time changes with energy, and not on its length. The second set of values has scattering in proportion to the density of states, which in doped crystals missed measurements by more, nearly always falling short, and sometimes had the wrong sign.", "Doping only moves the Fermi level in the static crystal's bands, which is crude at 10²¹ per cm³. Phonon drag and polarons are left out, and whether the crystal can be so doped or so heated isn't calculated.", "The remaining notes are on the crystal's structure and ground state.", "The gap in r²SCAN is typically 20 to 30% too narrow, by our tests."], "structure": {"cell": {"a": 3.807, "b": 6.664, "c": 6.265}, "sites": [["Zn", "2a", 0, 0.0917, 0], ["Be", "2a", 0, 0.4218, 0.4977], ["Se", "2a", 0, 0.105, 0.3867], ["Se", "2a", 0, 0.435, 0.8619]], "relaxed_in": "r²SCAN", "starting_structure": "a calculated one from the Alexandria database"}, "values": {"net_doping_per_cm3": [1e+18, 1e+19, 1e+20, 1e+21], "seebeck_coefficient_microvolt_per_K": {"300 K": [447, 255, 100, 38], "600 K": [553, 357, 178, 70], "900 K": [622, 425, 238, 100]}, "seebeck_coefficient_with_scattering_by_density_of_states_microvolt_per_K": {"300 K": [379, 191, 54, 19], "600 K": [480, 285, 111, 30], "900 K": [542, 345, 160, 44]}, "seebeck_coefficient_by_axis_microvolt_per_K": {"a": {"300 K": [444, 252, 94, 34], "600 K": [544, 348, 168, 63], "900 K": [609, 412, 224, 90]}, "b": {"300 K": [449, 259, 110, 40], "600 K": [565, 369, 191, 75], "900 K": [636, 439, 252, 108]}, "c": {"300 K": [462, 270, 116, 45], "600 K": [581, 385, 206, 83], "900 K": [654, 457, 268, 116]}}, "conductivity_over_relaxation_time_1e18_per_ohm_m_s": {"300 K": [0.049, 0.48, 4.1, 27], "600 K": [0.041, 0.4, 3.7, 27], "900 K": [0.035, 0.35, 3.3, 26]}, "conductivity_over_relaxation_time_by_axis_1e18_per_ohm_m_s": {"a": {"300 K": [0.11, 1.0, 8.5, 47], "600 K": [0.084, 0.83, 7.3, 46], "900 K": [0.069, 0.68, 6.3, 44]}, "b": {"300 K": [0.019, 0.19, 1.7, 14], "600 K": [0.017, 0.17, 1.6, 14], "900 K": [0.016, 0.16, 1.5, 13]}, "c": {"300 K": [0.021, 0.21, 2.0, 21], "600 K": [0.021, 0.21, 2.0, 21], "900 K": [0.021, 0.21, 2.1, 21]}}, "fermi_level_below_the_valence_band_top_eV": {"300 K": [-0.07, 0.0, 0.09, 0.34], "600 K": [-0.2, -0.08, 0.06, 0.33], "900 K": [-0.36, -0.18, 0.01, 0.31]}, "conductivity_mass_in_electron_masses": {"300 K": [0.57, 0.58, 0.69, 1.0], "600 K": [0.7, 0.7, 0.77, 1.0], "900 K": [0.8, 0.81, 0.85, 1.1]}, "seebeck_mass_in_electron_masses": {"300 K": [0.7, 0.71, 0.78, 1.3], "600 K": [0.79, 0.8, 0.85, 1.2], "900 K": [0.9, 0.91, 0.95, 1.2]}, "highest_power_factor_over_relaxation_time_1e10_W_per_m_K2_s": {"300 K": 4.3, "600 K": 14, "900 K": 26}, "doping_at_that_power_factor_per_cm3": {"300 K": 5e+19, "600 K": 7e+20, "900 K": 8e+20}, "seebeck_coefficient_at_that_power_factor_microvolt_per_K": {"300 K": 137, "600 K": 81, "900 K": 111}, "with_a_coefficient_of_at_least_100_microvolt_per_K": {"highest_power_factor_over_relaxation_time_1e10_W_per_m_K2_s": {"600 K": 13}, "doping_at_that_power_factor_per_cm3": {"600 K": 4e+20}, "seebeck_coefficient_at_that_power_factor_microvolt_per_K": {"600 K": 100}}, "gap_of_these_bands_eV": 2.88}, "ground_state": {"method": "r²SCAN", "program": "dft", "energy_above_hull_meV_per_atom": 33, "magnetic_order": "none"}, "notes_on_the_results": {"notes": ["The bands have a gap of 2.88 eV, against a gap of 2.94 eV without spin–orbit coupling.", "Within 0.3 eV of their top, the valence bands have maxima at Γ (one valley) and at Γ (one valley, 0.25 eV lower).", "The highest power factor is sought among the dopings of 10¹⁷ to 10²¹ per cm³ that give the coefficient the carriers' own sign, and leave the Fermi level within 0.5 eV of the gap. At 600 K its coefficient is under 100 μV/K in size, so the carriers' own conduction of heat would leave a poor thermoelectric."]}, "run_times": {"this_property": ["r²SCAN+SOC single point with band energies, 3 runs (8 atoms, 60 k-points): from 25 s (bands at 52 k-points) to 38 s (bands at 143 k-points) on 16 vCPUs (Intel Xeon), summing to 1.7 min.", "r²SCAN+SOC single point with band energies (8 atoms, 60 k-points, bands at 9 k-points): 16 s on 4 vCPUs (Intel Xeon).", "BoltzTraP2, band interpolation and Boltzmann transport (8 atoms, 16 bands, 323 irreducible k-points): 13 s on 4 vCPUs (AMD EPYC).", "BoltzTraP2, band interpolation and search for valleys (8 atoms, 16 bands, 323 irreducible k-points): 10 s on 4 vCPUs (AMD EPYC).", "Together these used 30 vCPU-minutes."]}}